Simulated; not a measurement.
{"material": "amorphous SiO₂/largely crystalline HfO₂ with an oxide layer of 50% In and 50% Nb, at 10.9×10¹⁴ cations/cm²", "family": "thinner and thicker dipole layers between amorphous silica and largely crystalline hafnia", "design": {"dopant": "Nb", "codopant": "In", "share": 50, "cations": 12}, "added_cations_1e14_per_cm2": {"In": 5.44, "Nb": 5.44}, "method": "Learned potentials made this structure. NEP89 quenched the two films, and PET-MAD relaxed them, and then, with every mass set to 25 u, melted the middle of the stack at 5000 K, held it at 3200 K for 4.5 ps, cooled it to 1400 K in 9 ps and then to 100 K, and relaxed it. r²SCAN at 500 eV (PAW, Γ point, dipole correction) then relaxed it for up to 12 steps, towards 0.12 eV/Å. Atoms tagged 0 stayed where the potentials put them, and those tagged 2 moved as one body. The undoped stacks' and crystalline oxides' values were calculated beforehand in the DFT code, with the same PAW files. A threshold shift is the vacuum step of a blank, which is the same stack with a layer of HfO₂, less this stack's. The blank's layer has as many cations as this one. What HSE06 adds to the blank is taken from a blank with eight. No cell was tested for whether bonds still join the silica to the hafnia.", "check_against_measurements": "At this dose the method failed its check. With La, Al and Y, mean shifts from the blank were 0.37 V off, where predicting no shift gives 0.29, though the three came out in the measured order. From the stack with no layer, which wasn't the check's zero, they were 0.20 V off. The measured values were interpolated or scaled from other doses, and the other elements and quantities are unchecked at this one. No measured shift was compared for In. No measured shift was compared for Nb.", "limits": "There is no silicon channel, gate metal or fixed charge, and the layer was put at the interface by hand. The potentials have no explicit long-range electrostatics. PET-MAD's energies favour large dipoles more than r²SCAN's do, so it probably exaggerates differences between layers. The slab's free faces can set its gap. The melt's height is fixed by an assumed volume for each oxide, which the added thickness mostly repeats.", "note": "This is one small glass. Its step scatters from glass to glass by 0.6 to 1.2 V, depending on the layer, so only the mean of many is a prediction. A state's shares are as the DFT code divides it among the atoms, and another division would give other shares.", "zero_of_the_shifts": "The blank only adds HfO₂ to HfO₂, which should shift nothing, yet its vacuum step lies 0.41 ± 0.05 V from that of the stack with no layer, for an unknown cause. So the zero of these shifts is unsure by about that much, and those from the blank were mostly more negative than the measured ones. This layer's mean shift is negative from the blank and positive from the stack with no layer, so the calculation doesn't show which way it moves a threshold.", "threshold_shift_of_all_cells_V": {"mean": -0.185, "standard_error": 0.071, "cells": 127, "mean_from_the_stack_with_no_layer": 0.226}, "r2SCAN": {"vacuum_step_hafnia_less_silica_eV": -1.922, "slab_gap_eV": 2.933, "highest_filled_state_shares": {"O": 0.96, "Si": 0.04, "Hf": 0.0, "Nb": 0.0, "In": 0.0}, "lowest_empty_state_shares": {"O": 0.42, "Si": 0.02, "Hf": 0.02, "Nb": 0.24, "In": 0.31}, "threshold_shift_V": 0.865, "largest_force_left_eV_per_angstrom": 0.068, "dopants": {"In": {"effective_coordination_number": 4.97, "oxygen_bond_angstrom": 2.148, "share_of_its_oxygens_on_Si": 0.38, "share_of_its_oxygens_on_Hf": 0.14}, "Nb": {"effective_coordination_number": 4.64, "oxygen_bond_angstrom": 1.924, "share_of_its_oxygens_on_Si": 0.21, "share_of_its_oxygens_on_Hf": 0.29}}, "Si_O_Si_bridges": 43, "oxygens_on_one_Si": 11, "O_O_bonds": 0}, "structure_from_the_learned_potentials": {"cell_angstrom": [10.5, 10.5, 31.0], "elements": "O Si O O Si O O O Si O O O Si Si O O Si O O Si Si Si O O O O O O O Si Si O O Si O Si Si O Si O O O O O O O Si O O Si O Si O Si O Si O O O Si O O O Si O O Si Si O O O O O O Hf O O Hf O Hf O Hf O O Hf O O O O O O Hf O O Hf Hf O O Hf O Hf O O O O O O Hf Hf Hf O Hf O Hf Hf O Hf O O O O Hf O O O Hf Hf O O Hf O O O Hf O O Hf O O O Hf O O O O Nb O Nb O Nb In O O O O O O O O O O O Nb O In O O Nb O O Nb O In O In In In O O O", "tags": "111010011110011110000000011011011100110100001000111110100110100100001011222122221211212122112121111122112111112221121122112212211222121112221221111111111111111111111111111111111111", "positions_angstrom": [[1.101, 7.253, 13.419], [2.178, 7.545, 12.238], [5.951, 6.135, 9.266], [5.727, 4.44, 7.49], [5.992, 8.104, 11.235], [9.86, 3.636, 6.09], [4.069, 10.345, 7.829], [9.247, 6.95, 14.715], [0.586, 1.676, 12.102], [6.849, 3.864, 9.843], [6.155, 6.995, 12.454], [3.89, 1.062, 5.486], [5.192, 7.603, 6.274], [4.448, 3.176, 12.936], [0.668, 4.92, 10.189], [3.184, 5.819, 9.325], [1.584, 6.106, 9.527], [2.062, 2.992, 5.839], [9.553, 6.292, 6.248], [6.739, 4.906, 8.648], [4.602, 10.347, 6.284], [10.162, 10.208, 6.716], [0.714, 2.523, 8.027], [4.682, 3.587, 5.402], [3.867, 2.398, 7.745], [1.95, 4.944, 17.226], [5.986, 9.604, 11.909], [0.279, 1.008, 5.919], [8.802, 2.091, 9.255], [8.477, 8.655, 9.556], [3.622, 2.554, 6.125], [0.81, 5.109, 14.738], [4.55, 3.304, 11.312], [10.426, 6.265, 13.905], [6.201, 0.14, 6.451], [4.479, 6.776, 9.118], [1.91, 10.043, 13.769], [0.787, 3.283, 12.279], [4.22, 1.172, 8.771], [3.651, 1.074, 10.312], [7.399, 4.626, 5.514], [4.439, 8.884, 5.576], [8.222, 4.952, 7.961], [5.248, 6.187, 5.48], [5.711, 1.51, 9.384], [1.017, 6.368, 7.956], [5.783, 4.693, 5.898], [9.318, 7.638, 8.584], [1.612, 7.25, 10.722], [10.376, 4.394, 11.526], [7.38, 7.862, 10.451], [5.115, 1.766, 10.947], [5.353, 8.316, 14.635], [8.778, 4.847, 6.415], [9.239, 9.562, 10.639], [7.301, 9.563, 6.954], [8.658, 9.953, 6.175], [9.94, 5.568, 12.528], [2.354, 9.136, 12.465], [10.303, 7.266, 7.34], [7.011, 1.813, 11.373], [10.142, 0.188, 8.27], [4.367, 7.405, 7.645], [7.912, 2.818, 10.393], [7.586, 9.566, 8.557], [0.325, 8.695, 6.686], [10.347, 1.604, 9.038], [0.586, 2.57, 6.411], [8.979, 3.665, 11.231], [6.732, 8.081, 6.552], [0.566, 1.434, 10.484], [4.651, 7.902, 10.316], [8.789, 9.496, 23.583], [5.29, 6.774, 23.782], [1.79, 8.248, 25.168], [8.797, 7.877, 19.916], [3.532, 1.852, 25.592], [0.036, 0.411, 24.062], [5.283, 4.244, 23.586], [0.036, 5.66, 24.069], [5.291, 2.375, 20.036], [5.292, 8.247, 25.173], [3.84, 6.805, 17.888], [1.724, 0.22, 19.99], [7.038, 0.41, 24.069], [7.075, 8.057, 21.756], [7.035, 1.849, 25.597], [4.916, 9.258, 17.309], [0.04, 9.543, 25.535], [1.788, 6.773, 23.78], [6.194, 6.163, 15.396], [8.751, 3.99, 21.463], [1.786, 1.524, 23.776], [4.379, 3.785, 16.641], [8.784, 2.996, 25.173], [1.795, 9.25, 21.419], [3.716, 0.153, 21.692], [3.542, 5.409, 21.792], [7.073, 1.366, 20.277], [6.982, 1.377, 18.084], [1.784, 2.996, 25.169], [7.043, 9.543, 25.545], [1.654, 5.409, 19.923], [0.038, 2.881, 21.494], [3.539, 7.104, 25.592], [5.342, 5.211, 19.781], [1.796, 2.787, 19.556], [5.257, 3.968, 21.414], [10.476, 1.326, 20.164], [3.461, 6.722, 19.978], [0.036, 1.849, 25.593], [3.537, 5.66, 24.067], [8.788, 6.774, 23.781], [3.415, 1.476, 20.085], [1.769, 4.102, 21.437], [8.786, 1.527, 23.78], [0.004, 6.701, 20.343], [0.055, 8.107, 21.773], [3.542, 9.546, 25.544], [0.041, 7.101, 25.596], [8.624, 2.677, 19.745], [8.794, 9.239, 21.497], [5.295, 9.494, 23.587], [5.288, 1.523, 23.783], [6.977, 5.35, 21.907], [8.79, 8.247, 25.17], [7.037, 5.659, 24.07], [0.038, 5.406, 21.956], [9.808, 4.15, 17.598], [3.537, 0.41, 24.066], [7.027, 4.292, 25.547], [1.794, 9.495, 23.583], [3.493, 6.09, 15.16], [5.284, 2.998, 25.172], [7.022, 0.128, 21.966], [0.039, 0.123, 21.933], [5.334, 9.169, 21.485], [8.778, 4.246, 23.589], [7.041, 7.1, 25.598], [1.784, 4.245, 23.586], [7.094, 6.608, 20.264], [0.029, 4.292, 25.543], [3.532, 4.295, 25.544], [3.403, 2.888, 21.569], [7.725, 9.906, 14.028], [2.408, 4.43, 15.416], [6.899, 3.754, 17.362], [6.426, 8.911, 18.178], [10.346, 1.724, 18.132], [5.31, 2.161, 17.126], [7.508, 7.945, 15.098], [5.451, 1.269, 15.571], [1.697, 7.885, 19.834], [7.056, 2.86, 21.729], [7.66, 9.178, 16.833], [1.62, 2.726, 16.165], [3.942, 1.361, 18.097], [5.431, 4.376, 13.481], [3.536, 6.706, 12.63], [3.51, 8.117, 21.581], [1.749, 0.998, 13.014], [8.764, 1.941, 15.939], [1.021, 3.382, 17.795], [8.82, 0.139, 20.031], [8.006, 10.474, 11.964], [0.578, 9.779, 14.648], [6.008, 10.123, 19.732], [8.488, 2.688, 17.586], [8.814, 5.391, 20.034], [6.838, 6.989, 18.153], [5.078, 6.215, 13.785], [3.186, 9.833, 14.813], [5.502, 5.465, 17.397], [3.18, 3.425, 13.913], [3.74, 8.051, 16.1], [9.428, 0.423, 14.765], [5.234, 10.3, 13.998], [9.65, 1.164, 12.751], [4.887, 1.527, 12.761], [5.321, 7.785, 19.954]]}, "structure_after_r2SCAN": {"cell_angstrom": [10.5, 10.5, 31.0], "elements": "O Si O O Si O O O Si O O O Si Si O O Si O O Si Si Si O O O O O O O Si Si O O Si O Si Si O Si O O O O O O O Si O O Si O Si O Si O Si O O O Si O O O Si O O Si Si O O O O O O Hf O O Hf O Hf O Hf O O Hf O O O O O O Hf O O Hf Hf O O Hf O Hf O O O O O O Hf Hf Hf O Hf O Hf Hf O Hf O O O O Hf O O O Hf Hf O O Hf O O O Hf O O Hf O O O Hf O O O O Nb O Nb O Nb In O O O O O O O O O O O Nb O In O O Nb O O Nb O In O In In In O O O", "tags": "111010011110011110000000011011011100110100001000111110100110100100001011222122221211212122112121111122112111112221121122112212211222121112221221111111111111111111111111111111111111", "positions_angstrom": [[1.119, 7.363, 13.288], [2.206, 7.635, 12.117], [5.947, 6.128, 9.285], [5.727, 4.44, 7.49], [6.009, 8.188, 11.128], [9.86, 3.636, 6.09], [4.069, 10.345, 7.829], [9.317, 7.054, 14.659], [0.588, 1.739, 12.076], [6.851, 3.859, 9.825], [6.185, 7.076, 12.33], [3.89, 1.062, 5.486], [5.192, 7.603, 6.274], [4.517, 3.251, 12.768], [0.696, 4.954, 10.181], [3.194, 5.816, 9.341], [1.597, 6.129, 9.501], [2.062, 2.992, 5.839], [9.553, 6.292, 6.248], [6.739, 4.906, 8.648], [4.602, 10.347, 6.284], [10.162, 10.208, 6.716], [0.714, 2.523, 8.027], [4.682, 3.587, 5.402], [3.867, 2.398, 7.745], [2.055, 4.938, 17.03], [5.997, 9.697, 11.772], [0.279, 1.008, 5.919], [8.806, 2.084, 9.254], [8.514, 8.676, 9.531], [3.622, 2.554, 6.125], [0.878, 5.236, 14.611], [4.617, 3.34, 11.155], [10.464, 6.37, 13.804], [6.201, 0.14, 6.451], [4.479, 6.776, 9.118], [1.943, 10.125, 13.66], [0.764, 3.343, 12.274], [4.22, 1.172, 8.771], [3.675, 1.086, 10.307], [7.399, 4.626, 5.514], [4.439, 8.884, 5.576], [8.222, 4.952, 7.961], [5.248, 6.187, 5.48], [5.737, 1.473, 9.334], [1.017, 6.368, 7.956], [5.783, 4.693, 5.898], [9.318, 7.638, 8.584], [1.608, 7.334, 10.624], [10.376, 4.452, 11.499], [7.412, 7.887, 10.409], [5.16, 1.775, 10.884], [5.358, 8.355, 14.455], [8.778, 4.847, 6.415], [9.308, 9.559, 10.608], [7.301, 9.563, 6.954], [8.658, 9.953, 6.175], [9.929, 5.653, 12.461], [2.409, 9.221, 12.363], [10.303, 7.266, 7.34], [7.041, 1.837, 11.337], [10.142, 0.188, 8.27], [4.367, 7.405, 7.645], [7.933, 2.847, 10.375], [7.586, 9.566, 8.557], [0.325, 8.695, 6.686], [10.347, 1.604, 9.038], [0.586, 2.57, 6.411], [8.989, 3.718, 11.192], [6.732, 8.081, 6.552], [0.585, 1.475, 10.468], [4.66, 7.968, 10.242], [8.839, 9.675, 23.197], [5.34, 6.952, 23.396], [1.841, 8.426, 24.782], [8.831, 8.069, 19.532], [3.582, 2.031, 25.206], [0.087, 0.59, 23.676], [5.333, 4.423, 23.199], [0.087, 5.839, 23.683], [5.326, 2.59, 19.626], [5.342, 8.426, 24.786], [3.852, 6.976, 17.59], [1.761, 0.39, 19.634], [7.088, 0.588, 23.683], [7.121, 8.232, 21.381], [7.086, 2.028, 25.211], [5.054, 9.428, 16.962], [0.09, 9.722, 25.149], [1.838, 6.952, 23.394], [6.298, 6.203, 15.165], [8.795, 4.177, 21.079], [1.836, 1.702, 23.39], [4.421, 3.909, 16.342], [8.834, 3.175, 24.787], [1.829, 9.422, 21.04], [3.748, 0.327, 21.348], [3.617, 5.585, 21.42], [7.101, 1.551, 19.924], [7.032, 1.494, 17.764], [1.834, 3.174, 24.783], [7.093, 9.722, 25.159], [1.724, 5.605, 19.597], [0.073, 3.056, 21.14], [3.589, 7.282, 25.206], [5.402, 5.394, 19.396], [1.816, 2.926, 19.233], [5.302, 4.153, 21.033], [10.502, 1.489, 19.818], [3.491, 6.902, 19.64], [0.086, 2.027, 25.207], [3.588, 5.839, 23.681], [8.839, 6.953, 23.395], [3.454, 1.638, 19.744], [1.807, 4.267, 21.067], [8.837, 1.705, 23.394], [0.051, 6.882, 19.952], [0.094, 8.275, 21.389], [3.592, 9.724, 25.157], [0.091, 7.28, 25.21], [8.678, 2.847, 19.388], [8.829, 9.409, 21.124], [5.345, 9.673, 23.201], [5.338, 1.701, 23.397], [7.025, 5.533, 21.517], [8.841, 8.426, 24.784], [7.087, 5.838, 23.684], [0.071, 5.585, 21.566], [9.882, 4.24, 17.222], [3.587, 0.588, 23.68], [7.077, 4.47, 25.16], [1.844, 9.673, 23.196], [3.56, 6.192, 14.981], [5.334, 3.176, 24.785], [7.07, 0.302, 21.594], [0.073, 0.288, 21.552], [5.371, 9.343, 21.12], [8.828, 4.425, 23.202], [7.092, 7.278, 25.211], [1.834, 4.423, 23.2], [7.148, 6.794, 19.885], [0.08, 4.47, 25.156], [3.583, 4.473, 25.157], [3.456, 3.069, 21.205], [7.735, 9.91, 13.876], [2.506, 4.536, 15.189], [6.909, 3.89, 17.076], [6.534, 9.136, 17.874], [10.36, 1.787, 17.778], [5.342, 2.287, 16.864], [7.526, 7.98, 14.953], [5.516, 1.381, 15.335], [1.733, 8.08, 19.451], [7.092, 3.046, 21.358], [7.826, 9.38, 16.564], [1.675, 2.775, 15.806], [3.917, 1.494, 17.762], [5.515, 4.424, 13.312], [3.552, 6.768, 12.477], [3.542, 8.297, 21.208], [1.785, 1.082, 12.945], [8.745, 2.064, 15.625], [1.057, 3.377, 17.426], [8.834, 0.308, 19.668], [8.05, 10.519, 11.857], [0.631, 9.823, 14.558], [5.958, 10.348, 19.406], [8.504, 2.863, 17.238], [8.864, 5.569, 19.64], [6.878, 7.197, 17.779], [5.112, 6.262, 13.606], [3.229, 9.952, 14.69], [5.524, 5.613, 17.102], [3.216, 3.557, 13.668], [3.728, 8.214, 15.872], [9.423, 0.379, 14.701], [5.298, 10.35, 13.842], [9.673, 1.183, 12.707], [4.918, 1.597, 12.662], [5.382, 7.974, 19.592]]}, "run_times": ["melt and quench of 2 cells with the learned potential PET-MAD, 64 runs (180 atoms): 2,372 to 5,645 s each on 4 vCPUs (AMD EPYC, Intel Xeon).", "r²SCAN relaxation, 128 runs (180 atoms): 135 to 1,018 s each on 16 vCPUs (AMD EPYC, Intel Xeon).", "HSE06 single point, 4 runs (180 atoms): 771 to 895 s each on 16 vCPUs (AMD EPYC)."]}